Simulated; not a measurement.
{"title": "Diffusion of Be through NbSi₂, by Si vacancies", "series": ["Be in silicides, on a non-metal's site", "Guests in NbSi₂, on the Si site"], "method": "Plane-wave PAW DFT in our DFT code, in a neutral periodic cell of the ideal crystal, of fixed size, at 0 K, with no zero-point energy or spin–orbit coupling. The learned potential PET-OMat-S 1.0 proposed starting structures, and gives none of the values. r²SCAN relaxed them with quicker settings: a 2×2×2 k-mesh, a smearing of 0.2 eV, coarser grids, larger cores for a host's late metals, and plane waves that fade out around 390 eV. r²SCAN's energies are single points at those structures, on a 5×5×5 mesh (interpolated from a coarser one) with that cutoff at 390 eV and a search for lower electronic and magnetic states, and are extrapolated from a smearing of 0.1 eV to none. PBEsol, RPBE and optB86b-vdW gave single points on the coarse mesh, with spin only where r²SCAN has moments and with those structures stretched to each one's own lattice, and take r²SCAN's correction for the mesh.", "search": "The potential found 31 forms and tried 107 paths between them. r²SCAN then made 22 relaxations, screened the saddles that could matter by single points, and made 12 climbing-image elastic bands, from bent starts. No saddle's vibrations were calculated. The search allows one vacancy, within 5.5 Å of the guest, and at most one host atom on a wrong site, so it leaves out clusters of vacancies. This is diffusion through the perfect lattice, while in a real film grain boundaries are often much faster.", "definitions": "The migration barrier is the highest saddle of the lowest path found on which the guest can travel without end, over the defect's lowest form. The pair has to travel as a whole, so the vacancy must also get round the guest, or leave it and come back. A binding energy is positive where the two attract. The activation energies are the highest saddle over the lone guest on its site, with and without the cost of making the vacancy, and hold at low temperature while few guests are paired. But where a vacancy costs less than the binding energy, most guests on these sites are paired in equilibrium, so the one with equilibrium vacancies counts from the pair, and equals the migration barrier. Clusters aren't allowed for. A guest that prefers another sort of site has to pay that difference too. A removed host atom goes to a reservoir at either of two limits. Each is where the host meets that pure element (body-centred cubic Nb; diamond-cubic Si) or, if that comes first, where the other element's vacancies cost nothing. Each method has its own limits, which are named as in r²SCAN. These are outer bounds, which ignore antisites, the host's other compounds and any that the guest would form. A relaxation volume is by how much the defect would swell the crystal at a fixed shape (which the bulk modulus also assumes), and directions are on the conventional cell's three axes.", "known_errors": "Against measurements, the main method's activation energies with equilibrium vacancies, taken at a pure element's chemical potential or midway between the two and not at these records' narrower limits, were 51% off on average (2.25 eV, and at worst 101% too high, for Mo in MoSi₂) for 10 cases in TiC, ZrC, NbC, NiAl, MoSi₂, TiSi₂, CoSi₂ and TiN, and 9 were too high. That misses our mark for the values. The other functionals erred alike. The cell's size and the search's limits explain a part. The rest, which wasn't tested, is probably that real samples are off stoichiometry, and diffuse by clusters of defects or along boundaries. So diffusion in a real film may be many decades faster. The barrier wasn't checked apart from the other terms. In tests, a final mesh 1.6 times as dense moved 9 barriers by 0.01 eV on average (0.4% of their size, and 0.03 eV at most), and 21 vacancies' formation energies by 0.03 eV on average (1.4% of their size, and 0.13 eV at most). Cells of twice the size moved 14 barriers by 0.09 eV on average (3.0% of their size, and 0.39 eV at most), and 12 vacancies' formation energies by 0.07 eV on average (2.3% of their size, and 0.29 eV at most). VASP in our DFT code's place moved 7 barriers by 0.01 eV on average (0.3% of their size, and 0.02 eV at most), and 4 vacancies' formation energies by 0.01 eV on average (0.3% of their size, and 0.02 eV at most). The search can miss a lower path or form. Of 53 routes that a test searched again, twice as hard and with other potentials, 4 ended with a saddle or a resting form over 0.1 eV lower, and 2 with one that much higher, by up to 23% of the barrier. Binding energies are less sure in proportion. The denser mesh moved 7 of them by 0.03 eV on average (9% of their size, and 0.06 eV at most), and the larger cells moved 10 by 0.04 eV (10%, and 0.14 eV at most).", "host": {"name": "NbSi₂", "structure": "CrSi₂ type", "space_group": "P6_222 (180)", "r²SCAN lattice constants, Å": [4.795, 4.795, 6.582], "r²SCAN bulk modulus, GPa": 185, "supercell": "162 sites, at least 13.16 Å from their images", "formation energy, eV per atom": {"r²SCAN": -0.54, "PBEsol": -0.66, "RPBE": -0.53, "optB86b-vdW": -0.53}, "r²SCAN mean Bader charges, e": {"Nb": 0.9, "Si": -0.45}, "r²SCAN chemical potentials, in eV from the pure elements'": {"Nb-rich": {"Nb": 0.0, "Si": -0.8}, "Si-rich": {"Nb": -1.61, "Si": 0.0}}}, "values": {"migration barrier, eV": {"r²SCAN": 0.88, "PBEsol": 0.89, "RPBE": 0.83, "optB86b-vdW": 0.81}, "vacancy's formation energy, eV": {"against pure Si": {"r²SCAN": 2.43, "PBEsol": 2.77, "RPBE": 2.29, "optB86b-vdW": 2.43}, "Nb-rich": {"r²SCAN": 1.63, "PBEsol": 1.78, "RPBE": 1.5, "optB86b-vdW": 1.63}, "Si-rich": {"r²SCAN": 2.43, "PBEsol": 2.77, "RPBE": 2.29, "optB86b-vdW": 2.43}}, "activation energy with equilibrium vacancies, eV": {"Nb-rich": {"r²SCAN": 2.58, "PBEsol": 2.74, "RPBE": 2.41, "optB86b-vdW": 2.52}, "Si-rich": {"r²SCAN": 3.38, "PBEsol": 3.73, "RPBE": 3.2, "optB86b-vdW": 3.32}}, "binding energy of the lowest pair, eV": {"r²SCAN": -0.07, "PBEsol": -0.07, "RPBE": -0.07, "optB86b-vdW": -0.08}, "activation energy at a fixed concentration of vacancies, eV": {"r²SCAN": 0.95, "PBEsol": 0.96, "RPBE": 0.91, "optB86b-vdW": 0.88}, "r²SCAN binding energy of a pair 5.43 Å apart, partly with the quicker settings, eV": -0.07, "the path's highest hop that moves the guest": {"in which": "the guest moves 2.75 Å", "its top over the lowest pair, eV": {"r²SCAN": 0.88, "PBEsol": 0.89, "RPBE": 0.83, "optB86b-vdW": 0.81}}, "directions": "That barrier is for travel within the (0 0 1) plane or any equivalent. A vacancy that goes further than 5.5 Å from the guest wasn't tried, and might open more directions at that barrier.", "migration barrier in all three dimensions (an upper bound), eV": {"r²SCAN": 1.09, "PBEsol": 1.08, "RPBE": 1.03, "optB86b-vdW": 1.02}, "agreement": "r²SCAN, PBEsol, RPBE and optB86b-vdW put the migration barrier from 0.81 to 0.89 eV, a spread of 9% of r²SCAN's value."}, "rates": {"about": "Each is log₁₀ of a rate in s⁻¹, as ν exp(−E/kT) with that functional's energy. ν is 5.4 THz, the frequency in a sine-shaped well of the limiting hop's r²SCAN height, length and mass. That leaves out the entropy and the number of equivalent hops, which can add two or more decades, and an error of 0.1 eV is 0.75 decades at 400 °C.", "one pair's passages over the highest saddle": {"100 °C": {"r²SCAN": 0.8, "PBEsol": 0.6, "RPBE": 1.5, "optB86b-vdW": 1.8}, "400 °C": {"r²SCAN": 6.1, "PBEsol": 6.0, "RPBE": 6.5, "optB86b-vdW": 6.7}, "800 °C": {"r²SCAN": 8.6, "PBEsol": 8.5, "RPBE": 8.8, "optB86b-vdW": 8.9}}}, "the lowest form, in r²SCAN": {"form": "The guest is on a site of Si, 0.05 Å from its centre. Empty site: Si (4.7 Å from the guest).", "guest's nearest atoms' distances, Å": {"Si": [2.46, 2.48, 2.59, 2.72, 2.72, 3.16, 3.19], "Nb": [2.62, 2.62, 2.77, 2.78, 2.82]}, "guest's Bader charge, e": 0.98, "guest's Bader volume, Å³": 5.2, "guest's moment, μB": 0.0, "relaxation volume, Å³": -2.9, "atoms around the guest (x y z from it, Å)": "Si -1.13 0.60 2.10; Si -0.04 -1.27 -2.13; Si -2.24 -1.30 -0.02; Nb 0.00 1.37 -2.23; Nb 1.23 -0.70 2.21; Si 2.38 -1.31 -0.03; Si 0.07 2.72 -0.02; Nb -2.39 1.40 -0.02; Nb 0.02 -2.78 -0.02; Nb 2.45 1.39 -0.02; Si -1.17 -1.99 2.16; Si -2.31 -0.01 -2.20; Si 1.20 2.11 2.14; Si 2.44 -0.01 -2.20"}, "the highest saddle, in r²SCAN": {"on a hop in which": "the guest moves 2.75 Å", "guest's nearest atoms' distances, Å": {"Si": [2.25, 2.3], "Nb": [2.51, 2.53, 2.6, 2.92]}, "guest's Bader charge, e": 0.86, "guest's Bader volume, Å³": 6.8, "guest's moment, μB": 0.0, "relaxation volume, Å³": -0.7, "atoms around the guest (x y z from it, Å)": "Si 1.20 0.64 1.79; Si -1.16 -0.89 1.77; Nb -2.47 -0.14 -0.38; Nb 2.50 -0.12 -0.38; Nb 0.01 -0.13 -2.60; Nb -1.18 1.94 1.83; Nb 1.21 -2.19 1.83; Si -2.32 2.56 -0.40"}, "path": {"about": "Energies here are r²SCAN's with the quicker settings, over form A, which is the lowest with the final ones. These hops can be repeated without end, and each round advances the guest by 2.4 Å along [0 1 0] on average.", "forms": {"A": {"energy, eV": 0.0, "form": "The guest is on a site of Si, 0.05 Å from its centre. Empty site: Si (4.7 Å from the guest)."}, "B": {"energy, eV": 0.03, "form": "The guest is on a site of Si, 0.04 Å from its centre. Empty site: Si (4.3 Å from the guest)."}, "C": {"energy, eV": 0.14, "form": "The guest is on a site of Si, 0.04 Å from its centre. Empty site: Si (3.1 Å from the guest)."}, "D": {"energy, eV": 0.08, "form": "The guest is on a site of Si, 0.12 Å from its centre. Empty site: Si (2.8 Å from the guest)."}, "E": {"energy, eV": 0.23, "form": "The guest is on a site of Si, 0.21 Å from its centre. Empty site: Si (2.8 Å from the guest)."}, "F": {"energy, eV": 0.15, "form": "The guest is on a site of Si, 0.09 Å from its centre. Empty site: Si (3.3 Å from the guest)."}, "G": {"energy, eV": 0.49, "form": "The guest is on a site of Si, 0.05 Å from its centre. Empty site: Si (2.8 Å from the guest)."}}, "hops": [{"from": "A", "to": "B", "in which": "an atom of Si moves 2.57 Å", "top, eV": 0.47}, {"from": "B", "to": "C", "in which": "an atom of Si moves 2.59 Å", "top, eV": 0.6}, {"from": "C", "to": "D", "in which": "an atom of Si moves 2.43 Å", "top, eV": 0.68}, {"from": "D", "to": "C", "in which": "an atom of Si moves 2.43 Å", "top, eV": 0.68}, {"from": "C", "to": "E", "in which": "an atom of Si moves 2.52 Å", "top, eV": 0.53}, {"from": "E", "to": "F", "in which": "an atom of Si moves 2.49 Å", "top, eV": 0.57}, {"from": "F", "to": "G", "in which": "an atom of Si moves 2.36 Å", "top, eV": 0.84}, {"from": "G", "to": "G", "in which": "the guest moves 2.75 Å", "top, eV": 0.89}, {"from": "G", "to": "F", "in which": "an atom of Si moves 2.36 Å", "top, eV": 0.84}, {"from": "F", "to": "E", "in which": "an atom of Si moves 2.49 Å", "top, eV": 0.57}, {"from": "E", "to": "C", "in which": "an atom of Si moves 2.52 Å", "top, eV": 0.53}, {"from": "C", "to": "B", "in which": "an atom of Si moves 2.59 Å", "top, eV": 0.6}, {"from": "B", "to": "A", "in which": "an atom of Si moves 2.57 Å", "top, eV": 0.47}]}, "run_times": ["r²SCAN relaxation of the perfect supercell, in our DFT code (162 atoms): 75 s on 16 vCPUs (AMD EPYC).", "r²SCAN single points at the full cutoff, on the fine mesh with a search for lower electronic states, and on the coarse mesh, in our DFT code, 9 runs (161 to 162 atoms): 31 to 44 s each on one H100.", "single points in PBEsol, RPBE, optB86b-vdW, in our DFT code, 4 runs (161 to 162 atoms): 12 to 41 s each on one H100.", "relaxations of a reference crystal or molecule in each functional, in our DFT code, 8 runs (1 to 9 atoms): 5 to 38 s each on 8 vCPUs (AMD EPYC).", "a search for forms and paths with the learned potential PET-OMat-S 1.0, which only proposes structures (161 atoms): 891 s on 8 vCPUs (AMD EPYC).", "a stretch of the search for the lowest path, which is many r²SCAN relaxations and elastic bands, in our DFT code (161 atoms): 275 s on one H100.", "a search for single sites' forms with the learned potential PET-OMat-S 1.0, which only proposes structures, 2 runs (161 to 162 atoms): 60 to 357 s each on 4 vCPUs (AMD EPYC).", "r²SCAN relaxations of one site, in our DFT code, 2 runs (161 to 162 atoms): 141 to 742 s each on 8 vCPUs (AMD EPYC, AMD EPYC 9755)."]}